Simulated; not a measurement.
{"formula": "SrHfPt2", "space_group": "P4/mmm", "property": "Bader charges", "method": {"name": "r²SCAN, with Bader's analysis of the density", "program": "our DFT code", "known_error": "In our tests on over 100 crystals, our DFT code's and VASP's mean charges of an element differed by 0.01 e in the median, and by about 0.3 e at most, in perchlorates, where our DFT code's match a calculation with all the electrons."}, "notes": ["A Bader charge is not an oxidation state: in a salt it's usually smaller, and in an alloy it also counts how the atoms share the space.", "Our own script averages the atoms' charges, and gives any maximum of the density on a bond between two like atoms of a non-metal or metalloid to those atoms.", "Electrons between the atoms, as in an electride, count as an atom's unless the density has a maximum there.", "The values leave out spin–orbit coupling."], "structure": {"cell": {"a": 3.387, "c": 7.47}, "sites": [["Sr", "1a", 0, 0, 0], ["Hf", "1b", 0, 0, 0.5], ["Pt", "2h", 0.5, 0.5, 0.3066]], "relaxed_in": "r²SCAN", "starting_structure": "a calculated one from the Alexandria database"}, "values": {"mean_charges_e": {"Sr": 1.31, "Hf": 1.9, "Pt": -1.6}, "mean_basin_volumes_Å3": {"Sr": 18.3, "Hf": 12.6, "Pt": 27.4}}, "ground_state": {"method": "r²SCAN", "program": "our DFT code", "energy_above_hull_meV_per_atom": 59, "magnetic_order": "none"}, "run_times": {"this_property": ["Our DFT code, r²SCAN single point with Bader charges (4 atoms, 2,352 k-points): 25 s on 4 vCPUs (AMD EPYC)."]}}